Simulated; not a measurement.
{"formula": "Sr2GaMoO6", "space_group": "P2_1/c", "property": "band gap", "method": {"name": "HSE06, without phonons or spin–orbit coupling", "program": "dft", "known_error": "In our one test on a magnet of a 4d or 5d metal HSE06's gap was about 2 eV wider than the measured one, and in 44 magnetic insulators of 3d metals it missed by 0.7 eV on average."}, "notes": ["Those differ slightly, which adds to the error of any difference between the runs, and can by itself fail a check.", "Whether the gap is direct is left open, since the calculated cell is nearly 2 copies of a smaller one, whose bands it folds together.", "An atomic sphere holds only a third to three quarters of a 4d or 5d ion's spin.", "The remaining notes are on the crystal's structure and ground state.", "The crystal's structure is within 0.1 Å of space group C2/m.", "The gap in r²SCAN+U may be too narrow, but a U on Mo or W can also open a gap in a crystal that is really a metal.", "r²SCAN+U can choose the wrong magnetic order, or give one to a crystal that really has none.", "A U can give moments to a compound with one d electron that really has none, as it does the metal SrVO₃, and VO₂, whose ions really pair."], "caution": "Some of these results are doubtful; see the notes after them.", "structure": {"cell": {"a": 5.56, "b": 5.528, "c": 9.641, "beta": 125.19}, "sites": [["Sr", "4e", 0.249, 0.0004, 0.7496], ["Ga", "2a", 0, 0, 0], ["Mo", "2d", 0.5, 0, 0.5], ["O", "4e", 0.2235, 0.253, 0.4773], ["O", "4e", 0.2398, 0.7567, 0.4812], ["O", "4e", 0.2883, -0.0014, 0.2477]], "relaxed_in": "r²SCAN+U (U = 2.7 eV on Mo)", "starting_structure": "a calculated one from the Alexandria database"}, "values": {"band_gap_eV": 1.49, "gap_type": null, "least_direct_gap_eV": null, "sizes_of_the_largest_moments_within_atomic_spheres_μB": {"Mo": 0.51}}, "ground_state": {"method": "r²SCAN+U", "program": "dft", "energy_above_hull_meV_per_atom": 15, "band_gap_eV": 1.0, "magnetic_order": "ferromagnetic"}, "notes_on_the_results": {"notes": ["HSE06 can hold up moments and open a false gap in a compound of a 4d or 5d metal that is really a metal, as many ruthenates and molybdates are."]}, "run_times": {"this_property": ["HSE06 single point with band energies (20 atoms, 36 k-points, bands at 9 k-points, spin-polarised): 84 s on 16 vCPUs (AMD EPYC).", "PBEsol+U single point, 2 runs (20 atoms, 12 k-points, spin-polarised): 9 to 10 s each on 4 vCPUs (AMD EPYC).", "PBEsol+U search for the lowest filling of the orbitals (20 atoms, 12 k-points, spin-polarised, light settings): 2.4 min on 4 vCPUs (AMD EPYC).", "HSE06 single point with band energies (20 atoms, 36 k-points, bands at 9 k-points, spin-polarised): 5.5 min on 16 vCPUs (AMD EPYC).", "Together these used 2.0 vCPU-hours."]}}